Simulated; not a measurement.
{"formula": "BaHg2", "space_group": "P6/mmm", "property": "orbital make-up of the electronic states", "method": {"name": "r²SCAN, with Löwdin's projections of the states", "program": "our DFT code", "known_error": "In our tests on 61 crystals, our DFT code and VASP agreed within 0.05 eV on a centre and 1 point on a share nine times in ten, but another choice of orbitals often changes a share by 10 to 60% of itself, and typically moves a centre by 0.1 eV, or by 0.3 for an early metal's d and 0.7 for a metal's p."}, "notes": ["Our DFT code projects the states on free atoms' orbitals, made orthogonal by Löwdin's method, and our own script averages over energy, so counts and shares are approximate.", "A shell's centre is the mean energy of the middle 80% of its filled states, over all its element's atoms, and its marks are the means around their 10% and 90% points. Its count includes its share of the bonds, so a formally empty shell has one too.", "Energies are from the Fermi level, and states are counted down to −17 eV. A shell may have gaps between its marks, so its centre is a mean and needn't be a level. Weight in a distant band can pull a mark far out, and the centre too.", "Densities of states are of both spins, and are converged to about 5%, except beside narrow peaks and in dips. Those at the Fermi level are averaged over about 0.1 eV, so beside a steep edge they take in its tail.", "The empty d shell of Ba is projected on for the shares, and not for the counts.", "The d shell of Ba is wide enough to take in part of the neighbours' states, so its weight at the Fermi level can be too high.", "These states are calculated without spin–orbit coupling, which would split Ba 5p and Hg 5d."], "caution": "Some of these results are doubtful; see the notes after them.", "structure": {"cell": {"a": 5.158, "c": 4.198}, "sites": [["Ba", "1a", 0, 0, 0], ["Hg", "2d", "1/3", "2/3", 0.5]], "relaxed_in": "r²SCAN", "starting_structure": "a calculated one from the Open Quantum Materials Database"}, "values": {"filled_shells": {"Ba 5p": {"electrons_per_atom": 6.0, "centre_eV": -14.32, "lower_mark_eV": -14.5, "upper_mark_eV": -14.2}, "Hg 5d": {"electrons_per_atom": 10.0, "centre_eV": -7.59, "lower_mark_eV": -8.2, "upper_mark_eV": -7.0}}, "states_at_the_fermi_level_per_eV_per_atom": 0.83, "mean_states_per_eV_per_atom_in_ranges_from_the_fermi_level": {"−1.5 to 0 eV": 0.46, "−0.3 to 0 eV": 0.65, "0 to 0.3 eV": 0.78, "0 to 1.5 eV": 0.65}, "shares_at_the_fermi_level_percent": {"Ba 5d": 50, "Hg 5d": 1, "the rest": 49}, "states_at_the_fermi_level_per_eV_per_atom_of_its_element": {"Ba 5d": 1.24, "Hg 5d": 0.01}}, "ground_state": {"method": "r²SCAN", "program": "our DFT code", "energy_above_hull_meV_per_atom": 0, "magnetic_order": "none"}, "notes_on_the_results": {"notes": ["Within 1.5 eV of the Fermi level the density of states, per eV and atom and averaged over about 0.1 eV, is highest (0.87) at +0.05 eV. Within 1.5 eV of the Fermi level it is lowest (0.14) at the lower end of that range.", "The rest of the states lies in shells that aren't named, such as most elements' outer s, or in no orbital, as between the atoms. At the Fermi level it is so large that the named shells are a poor description. Most metals' empty p shells aren't projected on, so their neighbours' counts and shares take in part of that weight.", "The remaining notes are on the crystal's structure and ground state.", "The crystal's relaxation began in space group Imma with 6 atoms in the primitive cell, and ended within 0.03 Å of the higher symmetry of space group P6/mmm."]}, "run_times": {"this_property": ["Our DFT code, r²SCAN single point with density of states, 2 runs (3 atoms, 576 k-points, 3,600-point k-mesh for the density of states): 13 to 16 s each on 4 vCPUs (AMD EPYC).", "Of these, the runs added for the analysis of the shells (methods run: r²SCAN) used 64 vCPU-seconds.", "Of these, the runs added for the analysis of the Fermi level (methods run: r²SCAN) used 52 vCPU-seconds.", "A calculation may also rest on runs that weren't added for it."]}}